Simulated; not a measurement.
{"formula": "Y6Co2Cu", "space_group": "Immm", "property": "magnetic ground state among collinear orders", "method": {"name": "r²SCAN", "program": "dft", "known_error": "On metals of V to Ni other than oxides and halides in our tests, it told rightly whether a magnet has a net moment or is an antiferromagnet in 82 of 96, made strong magnets' net moments 14% too large on average, and gave moments to 13 of 22 that have no magnetic order. Its competing phases and elements may have used any of our builds. Put on one zero, their energies agreed within 0.13 meV per atom in nine of ten, but about one magnetic run in fifty ended in another state."}, "notes": ["The moments are spins alone, and a site's is that within a sphere whose radius is about 0.4 of its atom's shortest bond.", "A label such as Y1 counts that element's sites, in the structure's order.", "r²SCAN puts the magnetic metals Cr, Fe and Co too low in energy beside many of their compounds, so one that has been made can seem unstable, most of all where that element is among its competing phases.", "Plain r²SCAN's moments in the antiferromagnetic metals that we tested were about right where the measured ones are large, but 1 to 2 μB too high where those are about 2 μB or less. Plain r²SCAN also gives moments, small or large, to many metals that have no magnetic order."], "caution": "Some of these results are doubtful; see the notes after them.", "structure": {"cell": {"a": 9.353, "b": 9.57, "c": 9.771}, "sites": [["Y", "8l", 0, 0.3125, 0.2444], ["Y", "8m", 0.1857, 0, 0.1706], ["Y", "8n", 0.2741, 0.3247, 0], ["Co", "4g", 0, 0.1683, 0], ["Co", "4i", 0, 0, 0.389], ["Cu", "2b", 0, 0.5, 0.5], ["Cu", "2d", 0.5, 0, 0.5]], "relaxed_in": "r²SCAN", "starting_structure": "a calculated one from the Alexandria database"}, "values": {"magnetic_order": "antiferromagnetic", "kind_of_order_is_decided_in_this_method": true, "net_moment_μB_per_formula_unit": 0.0, "site_moments_μB": {"Y1": [0.18, -0.18], "Y2": [0.1, -0.1], "Co1": [1.04, -1.04], "Co2": [1.09, -1.09], "Cu1": [0.06, -0.06], "Cu2": [0.04, -0.04]}, "list_of_orders": [{"order": "the ground state's order (spins opposed in none of the Co2–Co2 pairs at 2.18 Å, none of the Co1–Co1 pairs at 3.29 Å, none of the Co1–Co2 pairs at 4.13 Å and all at 5.73 Å)", "energy_meV_per_magnetic_atom": -22}, {"order": "spins opposed in none of the Co2–Co2 pairs at 2.18 Å, none of the Co1–Co1 pairs at 3.29 Å, all of the Co1–Co2 pairs at 4.13 Å and none at 5.73 Å", "energy_meV_per_magnetic_atom": -9.7}, {"order": "spins opposed in none of the Co2–Co2 pairs at 2.18 Å, none of the Co1–Co1 pairs at 3.29 Å, all of the Co1–Co2 pairs at 4.13 Å and all at 5.73 Å", "energy_meV_per_magnetic_atom": -4.6}, {"order": "parallel spins", "energy_meV_per_magnetic_atom": 0}, {"order": "spins opposed in all of the Co2–Co2 pairs at 2.18 Å, none of the Co1–Co1 pairs at 3.29 Å, all of the Co1–Co2 pairs at 4.13 Å and half at 5.73 Å (0.4 to 1.1 μB on Co)", "energy_meV_per_magnetic_atom": 13.5}]}, "ground_state": {"method": "r²SCAN", "program": "dft", "energy_above_hull_meV_per_atom": 45}, "notes_on_the_results": {"notes": ["By their coarse meshes of k-points, the list's energies can be several meV off.", "Spins are parallel out to 4.13 Å, and opposed in all of the Co1–Co2 pairs at 5.76 Å and in none at 6.18 Å. The spins form alternating (100) layers, 4.7 Å apart.", "This is the lowest state found from 19 collinear starts. The list's distances and energies, per Co, are from rougher runs with fewer k-points, on the structure relaxed from parallel spins. With the two compared states relaxed and with the full k-points, this state lies 26 meV per Co below parallel spins. The list leaves out further states, from +14.8 up."]}}